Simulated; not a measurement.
{"material": "amorphous SiO₂/largely crystalline HfO₂ with an oxide layer of 75% Y and 25% Mo", "family": "dipole layers between amorphous silica and largely crystalline hafnia", "design": {"dopant": "Y", "codopant": "Mo", "share": 25}, "added_cations_1e14_per_cm2": {"Mo": 1.81, "Y": 5.44}, "method": "Learned potentials made this structure. NEP89 quenched the two films, and PET-MAD relaxed them, and then, with every mass set to 25 u, melted the middle of the stack at 5000 K, held it at 3200 K for 4.5 ps, cooled it to 1400 K in 9 ps and then to 100 K, and relaxed it. r²SCAN in our DFT code at 500 eV (PAW, Γ point, dipole correction) then relaxed it for up to 12 steps, towards 0.12 eV/Å. Atoms tagged 0 stayed where the potentials put them, and those tagged 2 moved as one body. The undoped stacks' and crystalline oxides' values were calculated beforehand in our DFT code, with the same PAW files. A threshold shift is the vacuum step of a blank, which is the same stack with a layer of HfO₂, less this stack's.", "check_against_measurements": {"summary": "This method missed its check against measured shifts twice. At first, against the stack with no layer, only three of La, Al, Y, Mg and Sc had the right sign, where four were asked. The blank was brought in after that, and Ti, Ta, Sr and three lanthanides were tried, the last with Y standing in for them in the melt. Differences between layers were then 0.32 V off (root mean square), where 0.25 was allowed and predicting no change gives 0.44. Against the blank, ten of the 11 shifts were too negative, and two of the three measured as positive weren't reproduced. The most negative shift was about twice the largest reported for it, and for the four new elements with negative measured shifts, differences were no better than predicting none. So the check supports a large change's direction, and not its size. Most measured doses are unknown, and two values are inferred from abstracts. The other elements, and the gap, thickness and energy, are unchecked.", "properties": {"threshold shift": {"bar": "missed, with differences between layers 0.32 V off, where 0.25 was allowed and predicting no change gives 0.44, and two of three measured positive shifts not reproduced", "least_change_taken_as_resolved": "0.75 V"}}}, "limits": "There is no silicon channel, gate metal or fixed charge, and the layer was put at the interface by hand. The potentials have no explicit long-range electrostatics. PET-MAD's energies favour large dipoles more than r²SCAN's do, so it probably exaggerates differences between layers. The slab's free faces can set its gap. The melt's height is fixed by an assumed volume for each oxide, which the added thickness mostly repeats.", "zero_of_the_shifts": "The blank only adds HfO₂ to HfO₂, which should shift nothing, yet its vacuum step lies 0.26 ± 0.05 V from that of the stack with no layer, for an unknown cause. So the zero of these shifts is unsure by about that much, and those from the blank were mostly more negative than the measured ones.", "cells": 128, "threshold_shift_V": {"mean": -0.419, "standard_error": 0.08}, "added_thickness_angstrom": {"mean": 3.052, "standard_error": 0.023}, "slab_gap_r2SCAN_plus_HSE06_opening_eV": {"mean": 3.554, "standard_error": 0.048}, "energy_per_cation_from_crystalline_oxide_eV": {"mean": -0.123, "standard_error": 0.029}, "single_cells_shifts_V": [0.03, -0.43, 1.77, 0.21, 0.96, 0.97, -0.35, -0.67, -1.4, -0.32, -2.35, -0.25, -1.87, 0.16, 0.95, 0.36, -0.1, -2.19, -1.47, 0.64, -1.03, 0.38, -0.48, -0.55, -0.19, -0.66, -0.53, -0.24, -1.48, 0.23, -1.43, -0.78, -1.22, 0.0, 1.33, -2.61, -0.39, 0.76, -0.78, -1.54, 0.82, -0.32, -0.53, -0.48, -1.4, 0.08, -0.38, 0.81, -0.38, 0.37, -1.6, -0.53, -0.0, 0.62, 0.33, 0.26, -1.44, -1.22, -0.05, -0.25, 0.43, -0.94, -0.18, -0.64, -1.84, -0.58, 0.34, -0.6, -2.12, -0.23, -1.76, 0.81, 0.42, 0.23, 0.36, -1.66, -0.86, -0.3, -1.05, -0.34, -0.88, -1.02, -0.36, -1.58, -0.45, -1.79, 0.53, -2.62, -0.41, -0.8, -0.71, -1.08, -0.46, -0.14, -0.67, -1.74, -0.38, -0.1, -0.3, -1.16, -1.06, -0.36, 0.92, 0.28, -0.84, -0.27, -0.55, -0.21, 0.05, -1.16, 0.31, 0.17, -1.48, -1.23, 0.52, -1.98, 0.5, -0.38, 0.15, -0.83, -0.46, -0.19, 2.38, 0.77, -0.63, 1.45, -1.63, 0.64], "report": "Means over 128 cells, each ± its standard error. Learned potentials melted, quenched and relaxed them, and r²SCAN relaxed their middles further.\nThreshold shift from the blank: −0.42 ± 0.08 V. Single cells scatter by 0.90 V, with quartiles of −1.02, −0.38 and +0.21 V.\nThat is a dipole of −0.15 ± 0.03 D for each added cation, counted positive where the hafnia's side is positive.\nFrom the stack with no layer, the shift would be −0.15 ± 0.08 V. The check against measurements didn't settle which zero is better.\nFormal ionic charges on the same atoms, with no electronic screening, would give −0.14 ± 0.35 V from the blank.\nIn 4 of the cells, HSE06 at fixed atoms moves the shift by +0.01 ± 0.02 V. That isn't included.\nNo measured shift was compared for Mo.\nMeasured with Y alone, in other stacks: −0.14 V for 0.1 nm of its oxide, and −0.22 V for 0.7 nm (Zheng et al., IEEE Transactions on Electron Devices, 2022).\nMo: effective coordination number 4.2, with Mo–O bonds of 1.80 Å. Of its oxygens, 13% also bind Si and 39% Hf. Its depths have a standard deviation of 1.4 Å.\nY: effective coordination number 5.2, with Y–O bonds of 2.26 Å. Of its oxygens, 38% also bind Si and 53% Hf. Its depths have a standard deviation of 2.1 Å.\nAgainst the stack with no layer, Si–O–Si bridges change by −1.2 ± 0.2 a cell, and oxygens on just one Si by +2.6 ± 0.4. Against the blank, whose HfO₂ itself opens about two bridges, they change by +0.8 ± 0.2 and −1.5 ± 0.4.\nThickness added to the stack with no layer: +3.05 ± 0.02 Å. The melt was held 3.09 Å taller, by an assumed 42.5 Å³ for each added cation with its oxygen, so this thickness mostly repeats an input.\nGap of the whole slab: 3.55 ± 0.05 eV, against 5.09 in the blank. It is r²SCAN's mean of 2.45 eV, plus the 1.10 eV that HSE06 adds in 4 of the cells.\nIn r²SCAN the highest filled state lies 95% on O, with 36% in the two unmelted outer layers. In r²SCAN the lowest empty state lies 57% on Mo, 38% on O, with 0% in the two unmelted outer layers. A state's shares are as our DFT code divides it among the atoms, and another division would give other shares.\nEnergy to take in a cation from MoO₃ (space group 52, relaxed in r²SCAN in VASP) and Y₂O₃ (space group 206, relaxed in r²SCAN in VASP): −0.12 ± 0.03 eV. It includes what the fast quench leaves in the glass.\nr²SCAN's root mean square force on the melted atoms was 0.20 eV/Å before it relaxed them. The largest force left in a cell has a median of 0.10 eV/Å, and is at most 1.99.", "run_times": ["melt and quench of 2 cells with the learned potential PET-MAD, 64 runs (167 atoms): 3,238 to 5,527 s each on 4 vCPUs (AMD EPYC, Intel Xeon).", "r²SCAN relaxation in our DFT code, 128 runs (167 atoms): 131 to 953 s each on 16 vCPUs (AMD EPYC, Intel Xeon).", "HSE06 single point in our DFT code, 4 runs (167 atoms): 482 to 805 s each on 16 vCPUs (AMD EPYC, Intel Xeon)."]}